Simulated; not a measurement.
{"formula": "WMo14Al", "space_group": "P4/mmm", "property": "plasma frequency and Fermi velocity", "method": {"name": "r²SCAN", "program": "The DFT code and BoltzTraP2 26.3.1", "known_error": "In our tests on 28 metals, its plasma frequencies missed the measured ones by 13% in the median and were mostly too high, most of all in the magnets Fe and FeSn, at 1.7 and 2.6 times the measured."}, "notes": ["The sums over the Fermi surface are at 300 K, without spin–orbit coupling. The plasma frequency is Drude's, unscreened. All electrons are taken to have one mean free path λ, which isn't calculated. Correlations that make electrons heavier are left out."], "caution": "Some of these results are doubtful; see the notes after them.", "structure": {"cell": {"a": 6.291, "c": 6.297}, "sites": [["W", "1a", 0, 0, 0], ["Mo", "1b", 0, 0, 0.5], ["Mo", "1d", 0.5, 0.5, 0.5], ["Mo", "2e", 0, 0.5, 0.5], ["Mo", "2f", 0, 0.5, 0], ["Mo", "8r", 0.2483, 0.2483, 0.2522], ["Al", "1c", 0.5, 0.5, 0]], "relaxed_in": "r²SCAN", "starting_structure": "a calculated one from the Alexandria database"}, "values": {"plasma_frequency_eV": 4.35, "rms_fermi_velocity_1e5_m_per_s": 4.93, "resistivity_times_mean_free_path_1e-16_ohm_m2": 14.0, "lowest_plasma_frequency_eV": 4.34, "highest_plasma_frequency_eV": 4.37, "resistivity_times_mean_free_path_along_best_axis_1e-16_ohm_m2": 13.9, "resistivity_times_mean_free_path_along_worst_axis_1e-16_ohm_m2": 14.1}, "ground_state": {"method": "r²SCAN", "program": "dft", "energy_above_hull_meV_per_atom": 42, "magnetic_order": "none"}, "notes_on_the_results": {"notes": ["The plasma frequency is 4.34 eV in the ab plane and 4.37 along c, with a root mean square of 4.35. On their own k-mesh, these sums have 0.46 states per eV and atom at the Fermi level.", "The resistivity times λ is 14.1 × 10⁻¹⁶ Ω m² in the ab plane and 13.9 along c, with a harmonic mean of 14.0.", "A check of the slopes at some points suggests that the interpolation makes the plasma frequency about 4% too low."]}, "run_times": {"this_property": ["r²SCAN single point with band energies, 30 runs (16 atoms, 200 k-points): from 16 s (bands at 42 k-points) to 79 s (bands at 764 k-points) on 16 vCPUs, summing to 20 min.", "BoltzTraP2, band interpolation and Boltzmann transport, 5 runs (16 atoms): from 4 s (12 bands, 42 irreducible k-points) to 18 s (13 bands, 1,386 irreducible k-points) on 4 vCPUs (AMD EPYC), summing to 38 s.", "BoltzTraP2, band interpolation and Boltzmann transport, 2 runs (16 atoms, 13 bands): 76 s (3,600 irreducible k-points) and 9.8 min (9,933 irreducible k-points) on 32 vCPUs (AMD EPYC).", "Together these used 11 vCPU-hours."]}}